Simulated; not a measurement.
{"material": "Au(001) on VSi-ended V₃Si(001) (A15 structure)", "family": "metal films on silicides and a germanide", "design": {"metal": "Au(001)", "substrate": "V3Si(001):VSi"}, "interface": "Au(001) on VSi-ended V₃Si(001) (A15 structure)", "metal_structure": "fcc", "model": "A clean film on a clean face, at 0 K. It is strained to a common cell with at least six of its atoms to a layer, and never to a smaller one or a multiple of that, even where the two lattices match, so it usually meets the face at many different sites. The work of adhesion is the work to part them, or twice the metal's surface energy if that is less. The contact angle follows from it by the Young–Dupré equation.", "method": "r²SCAN+rVV10 with PAW at 450 eV, in the DFT code. The learned potential PET-MAD searched for the face's reconstruction and the film's placing, and DFT relaxed the lowest that it found, with the ceramic's lower half held and the film's outer layers rigid. There is no dipole correction. Each material's crystal and surface energy, and an insulator's band edges, were calculated once beforehand, and aren't among this design's timed runs.", "check_against_measurements": {"summary": "No measurement of wetting was found for these crystals, so the values are unchecked. On insulating oxides and halides, the same method's changes were 0.73 J/m² off, against 0.84 for predicting none.", "properties": {}}, "warnings": ["This face's ending names its highest atoms, or an ionic crystal's highest cation, which needn't make up its whole outer plane."], "work_of_adhesion_J_per_m2": 2.79, "work_to_part_J_per_m2": 3.33, "work_to_part_before_sides_relax_J_per_m2": 3.77, "work_to_part_by_PET_MAD_J_per_m2": 2.68, "given_back_as_sides_relax_J_per_m2": {"film": 0.33, "ceramic": 0.11}, "contact_angle_degrees": 0, "metal_surface_energy_J_per_m2": 1.39, "ceramic_surface_energy_mean_of_both_faces_J_per_m2": 2.97, "first_layer_above_highest_ceramic_atom_angstrom": 2.06, "first_layer_to_nearest_ceramic_atom": {"Au–V": {"least_angstrom": 2.51, "mean_angstrom": 2.66, "film_atoms": 13, "film_atoms_near_the_least": 11, "near_means_within_angstrom": 0.35}, "Au–Si": {"least_angstrom": 2.41, "mean_angstrom": 2.92, "film_atoms": 13, "film_atoms_near_the_least": 7, "near_means_within_angstrom": 0.35}}, "in_the_top_angstrom_of_a_cell_of_the_bare_face": "1 Si and 3 V", "area_angstrom2": 109.0, "film_principal_strains": [-0.0014, -0.0014], "angle_as_laid_between_film_shortest_in_plane_bond_and_face_shortest_repeat_degrees": 29.7, "k_mesh": [3, 3, 1], "crystals": ["V₃Si is indexed in Pm-3n, with a = 4.668 Å, as DFT relaxed it. It started from the Crystallography Open Database's entry 2300555, which PET-MAD relaxed first."], "structure_relaxed_by_PET_MAD": {"cell_angstrom": [[4.668, 9.337, 0.0], [-9.337, 4.668, 0.0], [0.0, 0.0, 27.619]], "elements": ["V", "V", "V", "V", "V", "V", "V", "V", "V", "V", "Si", "Si", "Si", "Si", "Si", "V", "V", "V", "V", "V", "V", "V", "V", "V", "V", "V", "V", "V", "V", "V", "Si", "Si", "Si", "Si", "Si", "V", "V", "V", "V", "V", "V", "V", "V", "V", "V", "V", "V", "V", "V", "V", "Si", "Si", "Si", "Si", "Si", "V", "V", "V", "V", "V", "V", "V", "V", "V", "V", "V", "V", "V", "V", "V", "Si", "Si", "Si", "Si", "Si", "V", "V", "V", "V", "V", "Au", "Au", "Au", "Au", "Au", "Au", "Au", "Au", "Au", "Au", "Au", "Au", "Au", "Au", "Au", "Au", "Au", "Au", "Au", "Au", "Au", "Au", "Au", "Au", "Au", "Au", "Au", "Au", "Au", "Au", "Au", "Au", "Au", "Au", "Au", "Au", "Au", "Au", "Au", "Au", "Au", "Au", "Au", "Au", "Au", "Au", "Au", "Au", "Au", "Au", "Au", "Au"], "positions_angstrom": [[2.365, 10.56, 13.588], [-2.336, 5.83, 13.588], [-2.421, 10.439, 13.452], [-6.958, 5.782, 13.547], [2.325, 5.907, 13.479], [-2.339, 3.507, 13.578], [-2.363, 8.114, 13.59], [-6.995, 3.429, 13.478], [-7.049, 8.223, 13.536], [2.416, 8.236, 13.463], [-4.679, 4.636, 13.426], [-4.721, 9.338, 13.567], [4.721, 9.336, 13.569], [0.01, 4.703, 13.443], [-0.002, 9.339, 13.53], [0.0, 11.648, 12.518], [-4.685, 7.005, 12.548], [-4.666, 11.676, 12.436], [0.017, 2.332, 12.549], [0.001, 7.026, 12.514], [-3.482, 4.669, 11.232], [-3.502, 9.312, 11.28], [-8.152, 4.665, 11.264], [1.193, 4.671, 11.223], [1.182, 9.358, 11.255], [-1.181, 4.665, 11.235], [-1.178, 9.313, 11.253], [-5.859, 4.665, 11.218], [-5.85, 9.341, 11.266], [3.506, 9.361, 11.278], [-2.325, 2.346, 11.291], [-2.342, 6.989, 11.293], [-2.324, 11.652, 11.24], [-7.002, 7.001, 11.304], [2.327, 7.022, 11.244], [-4.654, 2.334, 10.13], [-4.672, 7.002, 10.14], [-4.666, 11.672, 10.105], [0.008, 2.337, 10.141], [-0.01, 7.005, 10.131], [-2.334, 1.167, 8.934], [-2.334, 5.836, 8.934], [-2.334, 10.504, 8.934], [-7.003, 5.836, 8.934], [2.334, 5.836, 8.934], [-2.334, 3.501, 8.934], [-2.334, 8.17, 8.934], [-7.003, 3.501, 8.934], [-7.003, 8.17, 8.934], [2.334, 8.17, 8.934], [-4.668, 4.668, 8.934], [-4.668, 9.337, 8.934], [0.0, 0.0, 8.934], [0.0, 4.668, 8.934], [0.0, 9.337, 8.934], [-0.0, 11.671, 7.685], [-4.668, 7.002, 7.685], [-4.668, 11.671, 7.685], [-0.0, 2.334, 7.685], [-0.0, 7.002, 7.685], [-3.548, 4.669, 6.643], [-3.548, 9.337, 6.643], [-8.217, 4.669, 6.643], [1.12, 4.669, 6.643], [1.12, 9.337, 6.643], [-1.12, 4.668, 6.643], [-1.12, 9.336, 6.643], [-5.788, 4.668, 6.643], [-5.788, 9.336, 6.643], [3.548, 9.336, 6.643], [-2.334, 2.334, 6.595], [-2.334, 7.002, 6.595], [-2.334, 11.671, 6.595], [-7.002, 7.002, 6.595], [2.334, 7.002, 6.595], [0.0, 11.671, 5.5], [-4.668, 7.002, 5.5], [-4.668, 11.671, 5.5], [0.0, 2.334, 5.5], [0.0, 7.002, 5.5], [0.627, 14.201, 15.758], [-3.195, 9.422, 15.838], [-5.33, 7.295, 15.305], [-2.408, 13.538, 15.899], [-4.744, 11.634, 15.089], [-7.076, 9.769, 15.898], [-10.055, 9.138, 15.755], [-4.006, 16.085, 15.31], [-6.147, 13.94, 15.839], [-8.707, 12.119, 15.218], [-2.0, 6.922, 15.975], [-7.393, 16.416, 15.962], [-0.677, 11.237, 15.222], [-2.376, 4.668, 18.042], [-1.294, 8.737, 17.959], [-3.888, 7.236, 17.959], [-0.233, 12.508, 17.91], [-2.731, 11.252, 17.869], [-5.189, 9.724, 17.94], [-7.774, 8.167, 17.963], [-1.609, 15.144, 17.941], [-4.234, 13.628, 17.975], [-6.699, 12.097, 17.846], [-9.18, 10.818, 17.916], [-5.52, 16.118, 17.955], [-8.118, 14.609, 17.946], [0.321, 14.546, 20.069], [-3.27, 9.16, 20.069], [-5.784, 7.723, 20.069], [-2.193, 13.11, 20.069], [-4.706, 11.673, 20.069], [-7.22, 10.237, 20.069], [-9.734, 8.8, 20.069], [-3.629, 15.624, 20.069], [-6.143, 14.187, 20.069], [-8.657, 12.751, 20.069], [-1.834, 6.646, 20.069], [-7.579, 16.701, 20.069], [-0.756, 10.596, 20.069], [-2.372, 4.671, 22.119], [-1.295, 8.621, 22.119], [-3.809, 7.184, 22.119], [-0.218, 12.571, 22.119], [-2.731, 11.135, 22.119], [-5.245, 9.698, 22.119], [-7.759, 8.262, 22.119], [-1.654, 15.085, 22.119], [-4.168, 13.648, 22.119], [-6.682, 12.212, 22.119], [-9.195, 10.776, 22.119], [-5.604, 16.162, 22.119], [-8.118, 14.726, 22.119]]}, "structure_relaxed_by_DFT": {"cell_angstrom": [[4.668, 9.337, 0.0], [-9.337, 4.668, 0.0], [0.0, 0.0, 27.619]], "elements": ["V", "V", "V", "V", "V", "V", "V", "V", "V", "V", "Si", "Si", "Si", "Si", "Si", "V", "V", "V", "V", "V", "V", "V", "V", "V", "V", "V", "V", "V", "V", "V", "Si", "Si", "Si", "Si", "Si", "V", "V", "V", "V", "V", "V", "V", "V", "V", "V", "V", "V", "V", "V", "V", "Si", "Si", "Si", "Si", "Si", "V", "V", "V", "V", "V", "V", "V", "V", "V", "V", "V", "V", "V", "V", "V", "Si", "Si", "Si", "Si", "Si", "V", "V", "V", "V", "V", "Au", "Au", "Au", "Au", "Au", "Au", "Au", "Au", "Au", "Au", "Au", "Au", "Au", "Au", "Au", "Au", "Au", "Au", "Au", "Au", "Au", "Au", "Au", "Au", "Au", "Au", "Au", "Au", "Au", "Au", "Au", "Au", "Au", "Au", "Au", "Au", "Au", "Au", "Au", "Au", "Au", "Au", "Au", "Au", "Au", "Au", "Au", "Au", "Au", "Au", "Au", "Au"], "positions_angstrom": [[2.364, 10.558, 13.554], [-2.336, 5.821, 13.544], [-2.433, 10.457, 13.446], [-6.923, 5.785, 13.573], [2.308, 5.919, 13.479], [-2.333, 3.517, 13.539], [-2.362, 8.116, 13.557], [-6.973, 3.417, 13.482], [-7.088, 8.221, 13.563], [2.426, 8.217, 13.453], [-4.667, 4.618, 13.389], [-4.737, 9.327, 13.55], [4.733, 9.344, 13.546], [-0.0, 4.721, 13.397], [-0.002, 9.338, 13.496], [-0.017, 11.648, 12.537], [-4.684, 6.994, 12.59], [-4.669, 11.671, 12.434], [0.012, 2.343, 12.577], [0.016, 7.027, 12.526], [-3.501, 4.666, 11.212], [-3.521, 9.317, 11.276], [-8.157, 4.671, 11.246], [1.188, 4.667, 11.218], [1.173, 9.352, 11.255], [-1.166, 4.672, 11.213], [-1.174, 9.322, 11.253], [-5.857, 4.67, 11.218], [-5.849, 9.336, 11.246], [3.52, 9.356, 11.274], [-2.33, 2.347, 11.256], [-2.341, 6.99, 11.258], [-2.33, 11.656, 11.212], [-7.002, 7.002, 11.288], [2.33, 7.019, 11.213], [-4.668, 2.33, 10.099], [-4.678, 6.997, 10.112], [-4.669, 11.671, 10.082], [0.009, 2.339, 10.109], [-0.001, 7.007, 10.098], [-2.334, 1.167, 8.934], [-2.334, 5.836, 8.934], [-2.334, 10.504, 8.934], [-7.003, 5.836, 8.934], [2.334, 5.836, 8.934], [-2.334, 3.501, 8.934], [-2.334, 8.17, 8.934], [-7.003, 3.501, 8.934], [-7.003, 8.17, 8.934], [2.334, 8.17, 8.934], [-4.668, 4.668, 8.934], [-4.668, 9.337, 8.934], [0.0, 0.0, 8.934], [0.0, 4.668, 8.934], [0.0, 9.337, 8.934], [-0.0, 11.671, 7.685], [-4.668, 7.002, 7.685], [-4.668, 11.671, 7.685], [-0.0, 2.334, 7.685], [-0.0, 7.002, 7.685], [-3.548, 4.669, 6.643], [-3.548, 9.337, 6.643], [-8.217, 4.669, 6.643], [1.12, 4.669, 6.643], [1.12, 9.337, 6.643], [-1.12, 4.668, 6.643], [-1.12, 9.336, 6.643], [-5.788, 4.668, 6.643], [-5.788, 9.336, 6.643], [3.548, 9.336, 6.643], [-2.334, 2.334, 6.595], [-2.334, 7.002, 6.595], [-2.334, 11.671, 6.595], [-7.002, 7.002, 6.595], [2.334, 7.002, 6.595], [0.0, 11.671, 5.5], [-4.668, 7.002, 5.5], [-4.668, 11.671, 5.5], [0.0, 2.334, 5.5], [0.0, 7.002, 5.5], [0.506, 14.387, 15.706], [-3.163, 9.369, 15.797], [-5.443, 7.5, 15.442], [-2.319, 13.386, 15.915], [-4.693, 11.681, 15.087], [-7.105, 9.95, 15.91], [-9.924, 8.973, 15.704], [-3.981, 15.856, 15.4], [-6.234, 13.981, 15.814], [-8.697, 12.31, 15.282], [-1.919, 6.816, 15.907], [-7.485, 16.539, 15.894], [-0.695, 11.01, 15.31], [-2.366, 4.671, 17.89], [-1.254, 8.716, 17.816], [-3.825, 7.228, 17.857], [-0.22, 12.537, 17.819], [-2.718, 11.23, 17.782], [-5.163, 9.714, 17.84], [-7.8, 8.155, 17.802], [-1.594, 15.191, 17.79], [-4.234, 13.633, 17.86], [-6.677, 12.114, 17.79], [-9.17, 10.807, 17.81], [-5.567, 16.122, 17.842], [-8.14, 14.633, 17.813], [0.332, 14.544, 19.874], [-3.259, 9.158, 19.874], [-5.773, 7.721, 19.874], [-2.182, 13.108, 19.874], [-4.696, 11.671, 19.874], [-7.21, 10.235, 19.874], [-9.723, 8.798, 19.874], [-3.618, 15.622, 19.874], [-6.132, 14.185, 19.874], [-8.646, 12.749, 19.874], [-1.823, 6.644, 19.874], [-7.569, 16.699, 19.874], [-0.746, 10.594, 19.874], [-2.362, 4.669, 21.924], [-1.284, 8.619, 21.924], [-3.798, 7.182, 21.924], [-0.207, 12.569, 21.924], [-2.721, 11.133, 21.924], [-5.234, 9.696, 21.924], [-7.748, 8.26, 21.924], [-1.643, 15.083, 21.924], [-4.157, 13.646, 21.924], [-6.671, 12.21, 21.924], [-9.185, 10.774, 21.924], [-5.594, 16.16, 21.924], [-8.107, 14.724, 21.924]]}, "work_of_adhesion_is_capped": "The calculated work to part is larger than the metal's own work of cohesion, so the work of adhesion is the latter. The work to part is the interface's, and a margin of under about 0.1 J/m² doesn't settle which would break first.", "run_times": ["search of a film's placings with PET-MAD (132 atoms): 171 s on 16 vCPUs (AMD EPYC).", "r²SCAN+rVV10 relaxation of a slab, 5 runs (52 to 132 atoms): 65 to 956 s each on 16 vCPUs (AMD EPYC)."]}